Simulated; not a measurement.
{"material": "amorphous SiO₂/largely crystalline HfO₂ with an oxide layer of 75% Nb and 25% Mo", "family": "dipole layers between amorphous silica and largely crystalline hafnia", "design": {"dopant": "Mo", "codopant": "Nb", "share": 75}, "added_cations_1e14_per_cm2": {"Mo": 1.81, "Nb": 5.44}, "method": "Learned potentials made this structure. NEP89 quenched the two films, and PET-MAD relaxed them, and then, with every mass set to 25 u, melted the middle of the stack at 5000 K, held it at 3200 K for 4.5 ps, cooled it to 1400 K in 9 ps and then to 100 K, and relaxed it. r²SCAN at 500 eV (PAW, Γ point, dipole correction) then relaxed it for up to 12 steps, towards 0.12 eV/Å. Atoms tagged 0 stayed where the potentials put them, and those tagged 2 moved as one body. The undoped stacks' and crystalline oxides' values were calculated beforehand in the DFT code, with the same PAW files. A threshold shift is the vacuum step of a blank, which is the same stack with a layer of HfO₂, less this stack's.", "check_against_measurements": "This method missed its check: for six elements, differences between mean shifts were 0.32 V off, where 0.25 was allowed and predicting no change gives 0.44. That supports a large change's direction, and not its size. The other quantities are unchecked. No measured shift was compared for Mo. No measured shift was compared for Nb.", "limits": "There is no silicon channel, gate metal or fixed charge, and the layer was put at the interface by hand. The potentials have no explicit long-range electrostatics. PET-MAD's energies favour large dipoles more than r²SCAN's do, so it probably exaggerates differences between layers. The slab's free faces can set its gap. The melt's height is fixed by an assumed volume for each oxide, which the added thickness mostly repeats.", "note": "This is one small glass. Its step scatters from glass to glass by 0.6 to 1.2 V, depending on the layer, so only the mean of many is a prediction. A state's shares are as the DFT code divides it among the atoms, and another division would give other shares.", "zero_of_the_shifts": "The blank only adds HfO₂ to HfO₂, which should shift nothing, yet its vacuum step lies 0.26 ± 0.05 V from that of the stack with no layer, for an unknown cause. So the zero of these shifts is unsure by about that much, and those from the blank were mostly more negative than the measured ones. This layer's mean shift is negative from the blank and positive from the stack with no layer, so the calculation doesn't show which way it moves a threshold.", "threshold_shift_of_all_cells_V": {"mean": -0.178, "standard_error": 0.065, "cells": 124, "mean_from_the_stack_with_no_layer": 0.084}, "r2SCAN": {"vacuum_step_hafnia_less_silica_eV": -1.535, "slab_gap_eV": 3.105, "highest_filled_state_shares": {"O": 0.95, "Si": 0.0, "Hf": 0.05, "Nb": 0.01, "Mo": 0.0}, "lowest_empty_state_shares": {"O": 0.36, "Si": 0.0, "Hf": 0.01, "Nb": 0.1, "Mo": 0.53}, "threshold_shift_V": -0.057, "largest_force_left_eV_per_angstrom": 0.091, "dopants": {"Mo": {"effective_coordination_number": 4.26, "oxygen_bond_angstrom": 1.813, "share_of_its_oxygens_on_Si": 0.0, "share_of_its_oxygens_on_Hf": 0.22}, "Nb": {"effective_coordination_number": 4.47, "oxygen_bond_angstrom": 1.907, "share_of_its_oxygens_on_Si": 0.16, "share_of_its_oxygens_on_Hf": 0.48}}, "Si_O_Si_bridges": 46, "oxygens_on_one_Si": 4, "O_O_bonds": 0}, "structure_from_the_learned_potentials": {"cell_angstrom": [10.5, 10.5, 30.0], "elements": "O O O Si O Si O Si O O O Si Si O Si O Si O O Si O O O Si Si O O O Si Si O Si O Si O Si O Si O Si O O Si O Si O O O O Si O O O O O O O O O O Si O Si O Si O O O O O Si O O O O O Hf O Hf Hf Hf Hf O O O O Hf O O Hf O O Hf O O Hf O O Hf O O O Hf O O O O Hf O Hf Hf O O O Hf O Hf O Hf O Hf O O Hf O O O O O O O O O O Hf Hf O Hf O Hf O O Hf O O O O Nb Mo O O Nb O O Mo O O Nb O O O O O Nb O O Nb O O O Nb O O", "tags": "00010110010111000001011011011100011010101001101101001010110000110101000111112111221121212222221222112111212122122211121211122221211211212212211211111111111111111111111111111", "positions_angstrom": [[5.747, 2.725, 7.617], [1.735, 3.892, 5.648], [0.318, 4.396, 7.795], [6.291, 3.049, 9.15], [6.294, 5.914, 7.477], [3.612, 4.128, 10.561], [2.263, 4.028, 9.658], [0.259, 4.372, 6.167], [9.318, 0.576, 5.387], [8.614, 4.085, 11.748], [5.131, 6.697, 5.381], [9.703, 8.207, 11.26], [1.049, 4.946, 9.106], [0.964, 1.617, 12.038], [8.843, 1.992, 6.047], [10.344, 5.91, 5.764], [7.461, 5.685, 8.579], [9.013, 8.357, 6.026], [1.593, 8.544, 7.751], [6.609, 8.805, 11.137], [6.5, 4.325, 5.426], [5.698, 9.069, 9.79], [10.149, 9.626, 12.029], [5.953, 2.95, 6.028], [1.65, 7.916, 9.221], [5.845, 7.559, 11.869], [3.918, 0.04, 8.613], [10.296, 5.078, 10.098], [9.922, 5.075, 11.656], [4.283, 8.976, 8.985], [9.634, 3.344, 5.557], [9.035, 6.769, 6.228], [1.346, 0.962, 8.419], [1.644, 3.019, 12.595], [7.665, 1.963, 15.827], [6.416, 5.857, 5.848], [0.302, 8.162, 10.068], [2.049, 9.017, 6.268], [7.085, 2.197, 10.336], [10.226, 0.905, 8.45], [6.813, 6.212, 9.981], [4.352, 7.884, 7.72], [3.193, 3.701, 6.376], [1.775, 6.354, 8.92], [5.714, 6.09, 11.206], [0.735, 9.336, 5.411], [3.023, 8.467, 9.911], [4.188, 5.656, 10.764], [9.304, 1.963, 7.616], [7.838, 2.648, 11.726], [8.743, 6.346, 7.801], [9.842, 10.011, 7.723], [0.649, 4.306, 12.404], [4.4, 3.028, 5.463], [8.175, 8.46, 10.759], [3.531, 5.275, 6.857], [4.884, 3.39, 9.884], [3.098, 3.374, 11.924], [7.236, 1.981, 5.712], [2.794, 10.474, 6.376], [9.833, 9.723, 6.123], [7.792, 6.409, 5.273], [10.17, 0.712, 11.596], [8.864, 1.458, 12.244], [3.943, 6.858, 6.484], [9.875, 0.884, 10.012], [7.516, 4.09, 8.896], [9.727, 6.699, 12.014], [2.828, 7.73, 5.67], [3.059, 2.506, 7.498], [2.815, 0.906, 7.728], [6.695, 10.026, 12.201], [5.637, 2.771, 21.123], [5.53, 0.314, 14.619], [1.606, 4.664, 17.082], [5.587, 8.518, 16.92], [0.457, 5.66, 24.296], [10.437, 1.676, 16.258], [9.455, 4.014, 19.43], [0.544, 1.351, 20.571], [2.208, 8.324, 23.192], [7.455, 5.661, 24.296], [0.516, 2.693, 18.983], [5.865, 0.43, 20.181], [7.457, 6.913, 22.713], [8.334, 0.968, 18.286], [9.206, 8.324, 23.195], [3.6, 5.184, 19.712], [7.454, 4.189, 22.909], [5.703, 3.073, 23.199], [0.455, 9.439, 22.909], [9.204, 4.513, 24.724], [7.457, 0.408, 24.302], [7.454, 1.662, 22.721], [2.831, 2.522, 16.906], [0.456, 0.408, 24.303], [5.71, 9.761, 24.724], [2.206, 4.511, 24.726], [2.266, 3.824, 18.95], [2.217, 0.136, 20.928], [7.458, 9.442, 22.905], [5.814, 5.595, 21.139], [7.285, 7.081, 20.531], [7.456, 3.337, 19.445], [5.701, 1.705, 24.675], [2.016, 8.437, 17.279], [2.204, 6.953, 24.664], [0.204, 6.82, 20.624], [5.706, 6.956, 24.666], [3.954, 5.66, 24.295], [5.6, 4.282, 19.609], [3.952, 4.187, 22.906], [9.204, 9.76, 24.727], [9.207, 1.703, 24.675], [2.166, 9.25, 19.283], [9.118, 8.118, 21.084], [5.418, 9.703, 18.475], [2.203, 1.701, 24.677], [5.635, 6.594, 16.938], [5.703, 4.515, 24.721], [3.947, 1.349, 20.553], [5.697, 8.193, 21.14], [8.892, 5.746, 20.268], [2.204, 3.07, 23.201], [0.455, 6.912, 22.711], [3.956, 6.913, 22.711], [2.208, 9.758, 24.722], [0.816, 5.12, 19.759], [9.208, 6.954, 24.668], [9.1, 0.3, 20.582], [2.157, 7.771, 20.912], [0.456, 1.66, 22.719], [0.188, 8.106, 19.112], [4.029, 8.256, 19.157], [9.204, 3.073, 23.2], [4.171, 6.887, 20.619], [3.953, 1.662, 22.719], [5.708, 8.324, 23.192], [2.212, 7.03, 14.849], [3.958, 0.408, 24.302], [3.96, 9.44, 22.908], [9.355, 2.787, 21.076], [7.453, 1.624, 20.553], [0.456, 4.188, 22.909], [6.8, 2.492, 12.999], [10.453, 4.3, 15.066], [1.948, 2.809, 14.19], [9.07, 5.475, 16.115], [8.817, 0.845, 16.504], [7.44, 8.806, 19.154], [9.244, 9.544, 17.147], [9.259, 9.496, 19.05], [9.134, 4.256, 17.469], [5.561, 0.988, 17.358], [1.96, 6.834, 16.496], [7.928, 4.689, 14.637], [5.528, 4.182, 17.482], [4.744, 2.555, 16.874], [3.597, 0.16, 18.859], [0.549, 0.042, 19.002], [0.004, 6.637, 16.443], [8.405, 10.337, 14.898], [6.074, 4.962, 12.31], [1.129, 3.193, 15.857], [2.255, 2.741, 20.902], [5.486, 5.821, 14.991], [6.186, 4.398, 14.14], [7.657, 6.536, 16.551], [6.153, 6.308, 18.899], [3.59, 6.265, 17.057], [6.985, 0.583, 13.798], [4.136, 2.776, 19.056], [5.111, 3.079, 15.078]]}, "structure_after_r2SCAN": {"cell_angstrom": [10.5, 10.5, 30.0], "elements": "O O O Si O Si O Si O O O Si Si O Si O Si O O Si O O O Si Si O O O Si Si O Si O Si O Si O Si O Si O O Si O Si O O O O Si O O O O O O O O O O Si O Si O Si O O O O O Si O O O O O Hf O Hf Hf Hf Hf O O O O Hf O O Hf O O Hf O O Hf O O Hf O O O Hf O O O O Hf O Hf Hf O O O Hf O Hf O Hf O Hf O O Hf O O O O O O O O O O Hf Hf O Hf O Hf O O Hf O O O O Nb Mo O O Nb O O Mo O O Nb O O O O O Nb O O Nb O O O Nb O O", "tags": "00010110010111000001011011011100011010101001101101001010110000110101000111112111221121212222221222112111212122122211121211122221211211212212211211111111111111111111111111111", "positions_angstrom": [[5.747, 2.725, 7.617], [1.735, 3.892, 5.648], [0.318, 4.396, 7.795], [6.269, 3.066, 9.152], [6.294, 5.914, 7.477], [3.573, 4.165, 10.533], [2.203, 4.036, 9.664], [0.259, 4.372, 6.167], [9.318, 0.576, 5.387], [8.539, 4.121, 11.753], [5.131, 6.697, 5.381], [9.673, 8.253, 11.258], [0.998, 4.968, 9.116], [0.934, 1.67, 11.959], [8.843, 1.992, 6.047], [10.344, 5.91, 5.764], [7.461, 5.685, 8.579], [9.013, 8.357, 6.026], [1.593, 8.544, 7.751], [6.58, 8.83, 11.107], [6.5, 4.325, 5.426], [5.697, 9.061, 9.743], [10.11, 9.671, 12.03], [5.953, 2.95, 6.028], [1.631, 7.936, 9.232], [5.812, 7.575, 11.833], [3.918, 0.04, 8.613], [10.205, 5.118, 10.058], [9.841, 5.115, 11.622], [4.27, 8.976, 8.974], [9.634, 3.344, 5.557], [9.035, 6.769, 6.228], [1.346, 0.962, 8.419], [1.576, 3.076, 12.534], [7.318, 1.828, 15.558], [6.416, 5.857, 5.848], [0.289, 8.208, 10.078], [2.049, 9.017, 6.268], [7.052, 2.207, 10.325], [10.226, 0.905, 8.45], [6.796, 6.227, 9.96], [4.352, 7.884, 7.72], [3.193, 3.701, 6.376], [1.732, 6.37, 8.941], [5.654, 6.124, 11.139], [0.735, 9.336, 5.411], [3.012, 8.477, 9.907], [4.131, 5.712, 10.658], [9.304, 1.963, 7.616], [7.775, 2.667, 11.731], [8.743, 6.346, 7.801], [9.842, 10.011, 7.723], [0.605, 4.367, 12.317], [4.4, 3.028, 5.463], [8.148, 8.489, 10.747], [3.531, 5.275, 6.857], [4.844, 3.415, 9.861], [3.065, 3.449, 11.931], [7.236, 1.981, 5.712], [2.794, 10.474, 6.376], [9.833, 9.723, 6.123], [7.792, 6.409, 5.273], [10.121, 0.755, 11.585], [8.832, 1.513, 12.242], [3.943, 6.858, 6.484], [9.839, 0.888, 9.999], [7.516, 4.09, 8.896], [9.674, 6.735, 12.0], [2.828, 7.73, 5.67], [3.059, 2.506, 7.498], [2.815, 0.906, 7.728], [6.62, 10.079, 12.12], [5.218, 2.906, 20.944], [5.242, 0.213, 14.469], [1.241, 4.766, 16.917], [5.223, 8.599, 16.774], [0.021, 5.782, 24.119], [10.09, 1.704, 16.078], [9.033, 4.14, 19.272], [0.119, 1.474, 20.402], [1.772, 8.447, 23.014], [7.02, 5.783, 24.119], [0.089, 2.812, 18.816], [5.446, 0.544, 20.028], [7.022, 7.036, 22.536], [7.962, 0.977, 18.076], [8.77, 8.446, 23.017], [3.204, 5.321, 19.474], [7.019, 4.312, 22.731], [5.268, 3.196, 23.021], [0.02, 9.562, 22.732], [8.769, 4.635, 24.546], [7.022, 0.531, 24.125], [7.018, 1.785, 22.544], [2.429, 2.6, 16.773], [0.021, 0.53, 24.126], [5.275, 9.884, 24.547], [1.771, 4.633, 24.549], [1.855, 3.95, 18.786], [1.798, 0.267, 20.757], [7.023, 9.564, 22.728], [5.375, 5.726, 20.906], [6.858, 7.184, 20.33], [7.049, 3.408, 19.241], [5.266, 1.828, 24.498], [1.643, 8.562, 17.109], [1.769, 7.076, 24.487], [-0.214, 6.926, 20.452], [5.27, 7.078, 24.489], [3.519, 5.783, 24.117], [5.2, 4.385, 19.39], [3.517, 4.31, 22.729], [8.768, 9.882, 24.55], [8.772, 1.826, 24.498], [1.753, 9.359, 19.106], [8.696, 8.265, 20.871], [5.015, 9.777, 18.323], [1.768, 1.823, 24.5], [5.309, 6.673, 16.706], [5.268, 4.637, 24.543], [3.532, 1.462, 20.378], [5.267, 8.293, 20.95], [8.484, 5.856, 20.148], [1.768, 3.193, 23.024], [0.02, 7.035, 22.534], [3.521, 7.036, 22.534], [1.773, 9.881, 24.544], [0.405, 5.238, 19.591], [8.773, 7.076, 24.491], [8.67, 0.432, 20.43], [1.731, 7.895, 20.75], [0.02, 1.783, 22.542], [-0.202, 8.19, 18.941], [3.61, 8.338, 18.985], [8.768, 3.195, 23.023], [3.716, 6.995, 20.458], [3.518, 1.784, 22.542], [5.273, 8.447, 23.015], [1.898, 7.289, 14.635], [3.523, 0.53, 24.125], [3.525, 9.563, 22.731], [8.921, 2.909, 20.908], [7.024, 1.737, 20.399], [0.02, 4.31, 22.732], [6.657, 2.493, 12.926], [10.127, 4.362, 14.879], [1.733, 2.882, 14.146], [8.741, 5.59, 15.902], [8.517, 0.774, 16.325], [7.01, 8.916, 18.99], [8.926, 9.522, 17.029], [8.845, 9.577, 18.942], [8.751, 4.455, 17.324], [5.172, 1.064, 17.215], [1.621, 6.991, 16.26], [7.589, 4.61, 14.581], [5.127, 4.244, 17.272], [4.335, 2.61, 16.705], [3.191, 0.254, 18.704], [0.118, 0.136, 18.868], [-0.306, 6.758, 16.154], [8.148, 10.203, 14.786], [5.949, 4.943, 12.198], [0.762, 3.251, 15.727], [1.833, 2.871, 20.73], [5.151, 5.806, 14.793], [5.878, 4.35, 14.015], [7.33, 6.688, 16.229], [5.898, 6.34, 18.64], [3.252, 6.392, 16.798], [6.734, 0.598, 13.774], [3.727, 2.881, 18.887], [4.772, 3.016, 14.902]]}, "run_times": ["melt and quench of 2 cells with the learned potential PET-MAD, 64 runs (173 atoms): 2,499 to 8,274 s each on 4 vCPUs (AMD EPYC, Intel Xeon).", "r²SCAN relaxation, 127 runs (173 atoms): 129 to 1,338 s each on 16 vCPUs (AMD EPYC, Intel Xeon).", "HSE06 single point, 4 runs (173 atoms): 445 to 1,099 s each on 16 vCPUs (AMD EPYC, Intel Xeon)."]}